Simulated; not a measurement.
{"formula": "Sr3Pt4Al4", "space_group": "I-43m", "property": "surface energy and work function", "of": {"face": "(1 1 0)", "termination": "half a plane of Sr, with Pt at 0.68 Å beneath it as cut"}, "method": {"name": "r²SCAN on a slab", "program": "dft", "known_error": "In our r²SCAN tests, work functions were 0.2 eV too low on average and up to 0.7 (37 faces of 16 crystals), and five elements' mean surface energies within 21% of measurement; compounds' are untested."}, "notes": ["The surface stress is rough: in our test on one face of a metal, it went from 0.8 to 1.9 N/m with the mesh and the thickness.", "The cut leaves half of one plane on each side, and a face that ends in a whole plane can have very different values.", "The cut breaks 22.9 Sr–Pt (3.22 to 3.76 Å), 9.2 Sr–Al (3.25 Å), 9.2 Sr–Sr (3.93 Å) and 4.6 Pt–Al (2.50 Å) bonds per nm², for the two new faces together.", "The slab is bare and stoichiometric. A learned potential (PET-OMat) chose its cut and starting positions, from which r²SCAN relaxed it. A reconstruction may have been missed, and no other thickness was tried.", "The values leave out spin–orbit coupling."], "structure": {"cell": {"a": 7.854}, "sites": [["Sr", "6b", 0, 0.5, 0.5], ["Pt", "8c", 0.1884, 0.1884, 0.1884], ["Al", "8c", 0.3724, 0.3724, 0.3724]], "relaxed_in": "r²SCAN", "starting_structure": "a calculated one from the Alexandria database", "slab": {"atoms": 44, "thickness_A": 11.1, "surface_cell": {"a": 7.85, "b": 11.11, "gamma": 90.0}}}, "values": {"surface_energy_J_per_m2": 1.03, "work_function_eV": 2.63, "tensile_surface_stress_averaged_over_directions_N_per_m": 0.5, "outer_atoms_move_out_from_slab_middle_A": {"Sr": -0.31}}, "ground_state": {"method": "r²SCAN", "program": "dft", "energy_above_hull_meV_per_atom": 21, "magnetic_order": "none"}, "notes_on_the_results": {"notes": ["Another cut of this face gives 1.14 J/m², as the mean of its two sides."]}, "run_times": {"this_property": ["The learned potential PET-OMat, first guess at the structure, which DFT may not use (11 atoms): 9 s on 4 vCPUs (Intel Xeon).", "The learned potential PET-OMat, screening and relaxations of candidate slabs, 3 runs (at most 112 atoms): from 2.0 min (1 face) to 4.0 min (8 faces) on 16 vCPUs (AMD EPYC), summing to 8.2 min.", "r²SCAN relaxation in a fixed cell, 5 runs (cell with vacuum): from 19 s (33 atoms, 25 k-points, 4 steps) to 69 s (44 atoms, 24 k-points, 5 steps) on 16 vCPUs, summing to 3.9 min.", "r²SCAN single point, 7 runs: from 22 s (22 atoms, 64 k-points, cell with vacuum) to 78 s (22 atoms, 420 k-points) on 16 vCPUs, summing to 6.2 min.", "r²SCAN single point, 2 runs (11 atoms): 2.5 min (768 k-points) and 4.0 min (833 k-points) on 4 vCPUs (Intel Xeon).", "Together these used 5.3 vCPU-hours.", "These runs were for 5 cuts of its faces together."]}}